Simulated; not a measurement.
{"formula": "ZrRhGe", "space_group": "Pnma", "property": "optical response and colour of a metal", "method": {"name": "r²SCAN", "program": "dft", "known_error": "In our tests on 21 metals, its reflectance near 633 nm missed the measured one by 4 percentage points in the median, but by 19 to 28 in copper, TiN and AuAl₂, and in an earlier test by 38 in VN."}, "notes": ["The spectrum is that of independent particles, without local fields or spin–orbit coupling. The free electrons' damping isn't calculated, but taken as 0.1 eV. The transitions between bands are smeared by 0.1 eV, and their lifetimes, which would smooth peaks and dips, are left out.", "A reflectance is a flat surface's at normal incidence, and the colour is that of its mirror reflection in daylight. They and ε are means over polarisations. The film is free-standing and has that mean ε, and the sunlight is AM1.5G. The sphere is far smaller than the wavelength, and a value for a range is a mean over photon energy.", "The lowest plasmon is taken as the first energy at which ε₁ rises through zero with an ε₂ under 2, or under 5 if that zero is sharp. The strongest peak of energy loss can lie far higher. Over 8 eV ε₁ often grazes zero, so the plasmon can be many eV wide, and another zero could have counted. Its energy hasn't been tested against measurement."], "caution": "The crystal's structure or ground state is in some doubt; see the notes after the results.", "values": {"unscreened_plasma_energy_of_free_electrons_eV": 3.04, "least_unscreened_plasma_energy_over_polarisations_eV": 2.61, "polarisation_of_plasmon_and_onset": "along c", "lowest_plasmon_eV": 19.59, "interband_onset_eV": null, "reflectance_percent": {"450 nm": 48, "550 nm": 48, "633 nm": 53, "650 nm": 53}, "permittivity_at_633_nm": {"ε1": 4.2, "ε2": 21}, "interband_ε2": {"0.5 eV": 25, "0.75 eV": 18, "1 eV": 30, "1.25 eV": 31, "1.5 eV": 25, "2 eV": 20, "3 eV": 16, "5 eV": 10}, "colour_CIELAB": {"L*": 75, "a*": 4, "b*": 1, "C*": 4}, "sunlight_absorbed_by_an_opaque_piece_percent": 48, "daylight_through_a_10_nm_film_percent": 24, "width_of_hyperbolic_range_eV": 0.0, "absorption_of_a_small_sphere_in_water_um2_per_um3": {"400 to 700 nm": 12, "700 to 1350 nm": 4.0}, "mean_interband_ε2_from_800_to_2500_nm": 25}, "structure": {"cell": {"a": 6.628, "b": 3.998, "c": 7.569}, "sites": [["Zr", "4c", 0.0212, 0.25, 0.1922], ["Rh", "4c", 0.1449, 0.25, 0.5669], ["Ge", "4c", 0.2664, 0.25, 0.8858]], "relaxed_in": "r²SCAN", "starting_structure": "a calculated one from the Materials Project"}, "ground_state": {"method": "r²SCAN", "program": "dft", "energy_above_hull_meV_per_atom": 0, "magnetic_order": "none"}, "notes_on_the_results": {"notes": ["The free electrons' plasma energy is 3.04 eV (2.6 along a, 3.1 along b and 3.3 along c). The plasmon is given for light polarised along c, where the crystal conducts best. That polarisation's ε₁ first rises through zero at 0.69 eV, but with an ε₂ of 18 that is too damped to count as a plasmon. The lowest zero that is sharp, or has little loss, is the plasmon at 19.59 eV.", "Up to 8 eV, the mean ε₂ of the transitions between bands has a local peak of 31 at 1.2 eV. For light polarised along c, the ε₂ of the transitions between bands is already over 1 at 0.3 eV, the lowest energy that is looked at, so no onset is given. A clear window, in which it stays under 1 just above the plasmon, is looked for only where the plasmon lies under 5 eV.", "At 633 nm, by axis, ε is −1.4 + 20i along a, 2.7 + 22i along b and 11 + 22i along c. Depending on the polarisation, it reflects 55% along a, 53% along b and 51% along c, a contrast of 4 points.", "The absorption of a small sphere of it in water has no strong, clear peak between 0.5 and 5 eV, but rises to 45 μm² per μm³ by 5 eV. The sphere's plasmon needs ε₁ near −3.5 and a small ε₂.", "From 4.29 eV to 5.57 eV, ε₁ is negative for one polarisation and positive for another, and that is the widest of several such stretches. But to count as hyperbolic it has to be larger in size than ε₂ in both, and no such range is 0.05 eV wide. Within that stretch it comes nearest at 5.08 eV, where ε is 0.32 + 9.8i along a, 1.6 + 11i along b and −1.3 + 9.7i along c.", "The remaining notes are on the crystal's structure and ground state.", "Learned potentials relaxed some other structures of this formula and put them higher, and DFT didn't calculate them, so one may still be lower."]}, "run_times": {"this_property": ["r²SCAN single point with independent-particle optics (12 atoms, 320 k-points, 100 empty bands): 24 min on 4 vCPUs (AMD EPYC)."]}}